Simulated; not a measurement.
{"formula": "TaPd2Pt", "space_group": "I4/mmm", "property": "electric field gradients and quadrupole couplings", "method": {"name": "r²SCAN", "program": "our DFT code", "known_error": "These runs use's own PAW data, which differ from the ground state's."}, "notes": ["The gradients are for atoms at rest. Vzz is the tensor's principal value of largest size. A coupling is the size of eQVzz/h, for the isotope's tabulated quadrupole moment Q (Stone, IAEA, INDC(NDS)-0833, 2021).", "Spin–orbit coupling is left out, which can move the gradients at and beside Ta and Pt. In our tests it moved some heavy elements' by next to nothing, and Bi's in Bi₂Se₃ by over half.", "We haven't compared a gradient at Pt with measurement, so the known error doesn't cover it."], "caution": "Some of these results are doubtful; see the notes after them.", "structure": {"cell": {"a": 3.885, "c": 8.128}, "sites": [["Ta", "2a", 0, 0, 0], ["Pd", "4d", 0, 0.5, 0.25], ["Pt", "2b", 0, 0, 0.5]], "relaxed_in": "r²SCAN", "starting_structure": "a calculated one, made by putting other elements into a structure from the Materials Project or the Crystallography Open Database and relaxing it with the learned potential PET-OMat"}, "values": {"sites": {"Ta": {"Vzz_1e21_V_per_m2": -3.0, "asymmetry": 0.0, "isotope": "181Ta", "quadrupole_coupling_size_MHz": 230, "highest_NQR_line_MHz": 49.3}, "Pd": {"Vzz_1e21_V_per_m2": 0.67, "asymmetry": 0.0, "isotope": "105Pd", "quadrupole_coupling_size_MHz": 10.6, "highest_NQR_line_MHz": 3.18}, "Pt": {"Vzz_1e21_V_per_m2": -23.9, "asymmetry": 0.0, "Vzz_axis": "along c"}}}, "ground_state": {"method": "r²SCAN", "program": "our DFT code", "energy_above_hull_meV_per_atom": 26, "magnetic_order": "none"}, "notes_on_the_results": {"notes": ["By Löwdin's projections in our DFT code, Pt's d orbitals hold 8.97 electrons, and dxy + dx²−y² − (dxz + dyz)/2 − dz² is −0.13, with z along the axis of Vzz. These counts move charge from anions to cations, so they compare only between sites with like neighbours, and to about 0.03 electron. A positive imbalance makes Vzz more positive, but uneven p orbitals, which aren't counted, often outweigh it.", "The gradient at Pd and Pt is what is left of large parts that cancel. In our repeats of gradients over 0.3 × 10²¹ V/m² that passed our other checks, our DFT code's and VASP's sizes differed by over a quarter at 3 of 36 sites of Pd.", "At Ta and Pd, a coarser mesh of k-points may change the gradient by up to a quarter, or by 0.04 × 10²¹ V/m² where it is small.", "The remaining notes are on the crystal's structure and ground state.", "The crystal lies 26 meV per atom above another structure of this formula, one built by analogy with a form of TaNi₂Pt, in space group I-4m2."]}, "run_times": {"this_property": ["Our DFT code, r²SCAN single point with electric field gradients (4 atoms, 16,200 k-points): 56 s on 4 vCPUs (Intel Xeon).", "Our DFT code, r²SCAN single point with electric field gradients on a coarser k-mesh as a check (4 atoms, 6,615 k-points): 82 s on 4 vCPUs (Intel Xeon).", "Our DFT code, r²SCAN single point (4 atoms, 3,456 k-points): 17 s on 4 vCPUs (AMD EPYC).", "Together these used 10 vCPU-minutes."]}}